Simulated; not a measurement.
{"material": "amorphous Si₅₀B₄₅P₅ oxide", "nominal_atomic_percent": {"B": 16.07, "O": 64.29, "P": 1.79, "Si": 17.86}, "how_its_cells_were_made": "The learned potential PET-MAD-S 1.6 cooled 6 melts of about 101 atoms (starting temperature 4000 to 4500 K) at 110 to 120 K/ps, with its pressure corrected to DFT's, to 45% of their starting temperature, and then to 300 K in a few ps. VASP, in r²SCAN+rVV10 without spin, then relaxed each glass's atoms and volume at 0 K. Springs kept the hot anions from pairing. So fast a quench leaves more disorder than a real glass has, and the composition may really crystallise or unmix.", "cell": "Number 5 of 6. One cell's values scatter about the glass's.", "atoms_in_the_cell": {"B": 16, "O": 65, "P": 2, "Si": 18}, "structure": {"method": "A learned potential's quench, last relaxed in r²SCAN+rVV10 by our DFT code.", "cubic_cell_side_angstrom": 11.604, "positions_angstrom": {"B": [[2.49, 2.98, 10.97], [1.58, 4.78, 3.66], [10.08, 5.6, 0.15], [0.22, 5.96, 1.99], [7.98, 3.95, 11.4], [9.04, 4.91, 6.29], [5.99, 5.98, 5.82], [2.27, 6.99, 10.78], [1.97, 7.75, 1.38], [10.32, 0.93, 3.06], [3.75, 5.08, 11.15], [6.02, 5.25, 0.56], [4.48, 10.92, 0.32], [3.92, 7.3, 6.18], [10.91, 10.17, 2.68], [7.88, 6.01, 2.05]], "O": [[1.18, 7.44, 10.08], [4.41, 8.44, 5.61], [11.59, 1.5, 3.31], [1.51, 3.37, 4.1], [9.37, 8.01, 6.29], [4.29, 1.16, 8.04], [2.87, 5.82, 10.41], [9.23, 1.61, 3.49], [6.1, 2.69, 7.0], [1.86, 0.92, 6.98], [0.6, 10.24, 3.05], [8.56, 5.02, 2.73], [10.21, 11.34, 2.47], [6.96, 2.38, 4.49], [7.22, 9.43, 6.34], [2.85, 10.21, 4.36], [5.43, 10.56, 1.19], [2.61, 7.19, 6.56], [9.42, 5.59, 7.4], [1.84, 5.63, 4.67], [2.73, 7.69, 0.25], [11.54, 5.27, 9.2], [11.56, 2.22, 5.68], [10.65, 3.72, 3.89], [4.78, 5.67, 0.2], [4.73, 6.21, 6.29], [1.31, 5.01, 2.4], [6.65, 4.28, 11.44], [10.67, 7.63, 8.54], [8.91, 4.92, 11.5], [8.28, 2.63, 11.22], [2.53, 1.63, 11.1], [9.03, 0.88, 9.47], [1.32, 3.56, 10.58], [10.93, 5.19, 1.11], [7.0, 0.64, 2.45], [2.5, 8.48, 2.42], [10.96, 1.05, 7.93], [7.48, 0.14, 11.51], [10.22, 9.01, 2.58], [10.57, 2.83, 9.61], [3.59, 3.72, 11.27], [0.93, 3.18, 7.96], [2.49, 11.33, 9.27], [11.39, 0.53, 10.41], [6.62, 0.13, 7.29], [9.34, 5.51, 5.1], [8.41, 3.7, 6.36], [11.0, 6.23, 3.21], [1.12, 8.25, 4.68], [6.56, 1.65, 9.42], [0.04, 6.57, 6.36], [0.77, 7.14, 1.42], [7.8, 11.54, 4.89], [8.48, 7.22, 1.83], [7.0, 6.88, 5.84], [3.08, 10.77, 0.41], [8.05, 8.52, 4.04], [10.32, 6.71, 10.97], [4.72, 0.06, 10.77], [5.29, 10.85, 5.16], [7.84, 9.81, 1.72], [6.6, 5.83, 1.64], [6.22, 4.72, 5.33], [3.43, 10.46, 6.96]], "P": [[10.54, 1.25, 9.47], [0.14, 2.73, 4.24]], "Si": [[5.89, 1.41, 7.97], [6.73, 10.89, 5.92], [6.92, 3.35, 5.79], [7.92, 8.18, 5.61], [1.37, 6.92, 5.55], [9.89, 5.19, 3.63], [3.04, 0.16, 7.81], [1.76, 9.27, 3.61], [8.64, 8.66, 2.53], [0.32, 3.75, 9.37], [7.76, 1.32, 10.44], [3.06, 0.19, 10.71], [3.96, 9.99, 5.5], [6.97, 11.09, 1.3], [11.35, 6.8, 9.75], [10.28, 6.97, 7.12], [7.71, 1.13, 3.81], [0.57, 1.83, 7.17]]}}, "density": {"method": "The volume that VASP's r²SCAN+rVV10 gave after the learned potential's quench.", "known_error": "It was 4% from the measured density (root mean square) in 45 oxide glasses and dense films.", "caution": "Some of these results are doubtful; see the notes after them.", "g_per_cm3": 1.89, "notes_on_the_results": {"caution": ["In this cell, 12% of the volume lies over 2.2 Å from any atom, where another cell of this glass has 5%. Such holes can put the density, the conductivity and the dielectric constants far under a dense film's."]}}, "thermal_conductivity": {"method": "Calculated by the harmonic theory of Allen and Feldman, in r²SCAN+rVV10 without spin, by our plane-wave PAW DFT code. That relaxed the cell's atoms again at its volume, to 0.003 eV/Å, and found its force constants by perturbation theory, at 500 eV and Γ. They were interpolated to 4×4×4 wavevectors, with the long-ranged forces of the Born charges. A mode's diffusivity sums its couplings to the others by the heat flux, and we gave that sum's delta function a Gaussian's standard deviation of 1.7 meV, which is four spacings of the lower half of the modes. The modes have Bose–Einstein statistics, and the structure is frozen at every temperature. Anharmonicity, the long free paths of sound waves, any electrons' heat and a film's interfaces are left out.", "known_error": "It usually reads low, and it failed its check on films. For about 55 bulk oxide glasses at room temperature, it gave a median 0.8 of the measured value, and 0.65 to 1.1 for eight in ten. About a quarter of those were measured as diffusivities, which we multiplied by our own heat capacities. For 19 oxide and nitride films the median was 0.8 too, but that range was 0.5 to 1.6, and it predicted the changes between one laboratory's films no better than assuming none. In–Zn and In–Ga–Zn oxides read 0.45 to 0.75, and no oxide of Hf or Zr could be checked. Other temperatures are nearly unchecked, and the cold values can be much lower still, as Si₃N₄'s was at 100 K.", "at_300_k_w_per_m_k": 0.682, "along_x_y_and_z_at_300_k_w_per_m_k": [0.782, 0.634, 0.629], "by_temperature_w_per_m_k": {"100 K": 0.343, "150 K": 0.468, "200 K": 0.56, "250 K": 0.628, "300 K": 0.682, "400 K": 0.759, "500 K": 0.811, "600 K": 0.847}}, "dielectric_response": {"method": "Perturbation theory in r²SCAN+rVV10 by our DFT code, on a shifted 2×2×2 mesh, with the ions' part from the harmonic modes at Γ. One soft mode can dominate that part in a cell.", "known_error": "These weren't themselves checked against measurements. In 356 oxide cells both constants were a median 2% above those of a method in VASP, whose static constant erred by about 25% against measured oxides. That one was 1.6 to 1.8 times too high for five of nine films with much La or Zr, and only 0.4 to 0.6 of the four highest measured constants, those of Nb₂O₅, SrTa₂O₆, LaLuO₃ and a bismuth borate.", "electronic_dielectric_constant": 2.01, "static_dielectric_constant": 3.35, "mean_born_charges_e": {"B": 2.19, "O": -1.54, "P": 3.33, "Si": 3.23}}, "run_times": ["r²SCAN+rVV10 relaxation, perturbation theory with a field and Allen–Feldman sums in our DFT code (101 atoms): 569 s on 16 vCPUs (AMD EPYC)."]}